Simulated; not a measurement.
{"formula": "Ba2Cu3O4Br2", "space_group": "I4/mmm", "property": "a calculation that gave no result", "of": {"calculation": "magnetocrystalline anisotropy", "settings": {"functional": "r2SCAN", "self-consistent": false}}, "method": {"name": "magnetocrystalline anisotropy, for the crystal as relaxed in r²SCAN+U (U = 3 eV on Cu)", "program": "dft"}, "notes": ["The remaining notes are on the crystal's structure and ground state.", "In our tests on ten oxides and oxychlorides of divalent Cu, the gap in r²SCAN with a U missed measured ones by 0.4 eV on average, and was from 1.0 too narrow to 0.4 too wide.", "r²SCAN+U can choose the wrong magnetic order, or give one to a crystal that really has none."], "caution": "The crystal's structure or ground state is in some doubt; see the notes after the results.", "structure": {"cell": {"a": 5.537, "c": 14.822}, "sites": [["Ba", "4e", 0, 0, 0.3701], ["Cu", "2a", 0, 0, 0], ["Cu", "4c", 0, 0.5, 0], ["O", "8h", 0.2476, 0.2476, 0], ["Br", "4d", 0, 0.5, 0.25]], "relaxed_in": "r²SCAN+U (U = 3 eV on Cu)", "starting_structure": "a measured one from the Crystallography Open Database"}, "ground_state": {"method": "r²SCAN+U", "program": "dft", "energy_above_hull_meV_per_atom": 0, "magnetic_order": "ferrimagnetic", "kind_of_order_is_decided_in_this_method": false}, "notes_on_the_results": {"notes": ["The anisotropy is not settled, since r²SCAN loses the gap that the crystal has in its ground state; and since the spins' response to spin–orbit coupling could not be solved in second variation. The finest k-mesh has 243 points, with a smearing of 0.1 eV.", "The remaining notes are on the crystal's structure and ground state.", "The magnetic order is undecided, since most of the net moment is that of Cu spins, alone or in chains or layers, on which the other spins' couplings largely cancel, and no order was obtained that differs only in that these alternate."]}, "run_times": {"this_calculation": ["r²SCAN single point with force-theorem magnetic anisotropy, stopped by an error (11 atoms, 64 k-points, spin-polarised): 25 s on 16 vCPUs (AMD EPYC).", "r²SCAN single point (11 atoms, 64 k-points, spin-polarised): 38 s on 4 vCPUs (AMD EPYC).", "r²SCAN single point (11 atoms, 243 k-points, spin-polarised): 33 s on 16 vCPUs (AMD EPYC).", "pymatgen, Ewald sums of magnetic dipoles: 1 s on 4 vCPUs (Intel Xeon).", "Together these used 18 vCPU-minutes."]}}